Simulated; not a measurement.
{"formula": "Y4Ir3Cu", "space_group": "P4/mmm", "property": "orbital make-up of the electronic states", "method": {"name": "r²SCAN, with Löwdin's projections of the states", "program": "our DFT code", "known_error": "In our tests on 61 crystals, our DFT code and VASP agreed within 0.05 eV on a centre and 1 point on a share nine times in ten, but another choice of orbitals often changes a share by 10 to 60% of itself, and typically moves a centre by 0.1 eV, or by 0.3 for an early metal's d and 0.7 for a metal's p."}, "notes": ["Our DFT code projects the states on free atoms' orbitals, made orthogonal by Löwdin's method, and our own script averages over energy, so counts and shares are approximate.", "A shell's centre is the mean energy of the middle 80% of its filled states, over all its element's atoms, and its marks are the means around their 10% and 90% points. Its count includes its share of the bonds, so a formally empty shell has one too.", "Energies are from the Fermi level, and states are counted down to −12 eV, or −17 for Y 4d. A shell may have gaps between its marks, so its centre is a mean and needn't be a level. Weight in a distant band can pull a mark far out, and the centre too.", "Densities of states are of both spins, and are converged to about 5%, except beside narrow peaks and in dips. Those at the Fermi level are averaged over about 0.1 eV, so beside a steep edge they take in its tail.", "The rest of the states lies in shells that aren't named, such as most elements' outer s, or in no orbital, as between the atoms. Most metals' empty p shells aren't projected on, so their neighbours' counts and shares take in part of that weight.", "The d shell of Y is wide enough to take in part of the neighbours' states, so its weight in the filled states and at the Fermi level can be too high.", "These states are calculated without spin–orbit coupling, which would split Ir 5d."], "caution": "The crystal's structure or ground state is in some doubt; see the notes after the results.", "values": {"filled_shells": {"Y 4d": {"electrons_per_atom": 2.1, "centre_eV": -2.76, "lower_mark_eV": -4.5, "upper_mark_eV": -0.7}, "Ir 5d": {"electrons_per_atom": 8.1, "centre_eV": -2.59, "lower_mark_eV": -3.8, "upper_mark_eV": -1.5}, "Cu 3d": {"electrons_per_atom": 9.7, "centre_eV": -3.2, "lower_mark_eV": -3.7, "upper_mark_eV": -2.4}}, "states_at_the_fermi_level_per_eV_per_atom": 0.52, "mean_states_per_eV_per_atom_in_ranges_from_the_fermi_level": {"−1.5 to 0 eV": 0.42, "−0.3 to 0 eV": 0.5, "0 to 0.3 eV": 0.55, "0 to 1.5 eV": 0.58}, "shares_at_the_fermi_level_percent": {"Y 4d": 41, "Ir 5d": 34, "Cu 3d": 3, "the rest": 23}, "states_at_the_fermi_level_per_eV_per_atom_of_its_element": {"Y 4d": 0.43, "Ir 5d": 0.47, "Cu 3d": 0.11}}, "structure": {"cell": {"a": 4.84, "c": 6.877}, "sites": [["Y", "4i", 0, 0.5, 0.2474], ["Ir", "1a", 0, 0, 0], ["Ir", "1b", 0, 0, 0.5], ["Ir", "1c", 0.5, 0.5, 0], ["Cu", "1d", 0.5, 0.5, 0.5]], "relaxed_in": "r²SCAN", "starting_structure": "a calculated one from the Alexandria database"}, "ground_state": {"method": "r²SCAN", "program": "our DFT code", "energy_above_hull_meV_per_atom": 32, "magnetic_order": "ferromagnetic", "kind_of_order_is_decided_in_this_method": false}, "notes_on_the_results": {"notes": ["Within 1.5 eV of the Fermi level the density of states, per eV and atom and averaged over about 0.1 eV, is highest (0.74) at the upper end of that range. Within 1.5 eV of the Fermi level it is lowest (0.25) at −0.70 eV.", "The remaining notes are on the crystal's structure and ground state.", "The magnetic order is undecided, since the lowest states are too close to rank with confidence. DFT often gives a metal weak moments that the real one lacks, so this one's may not be real."]}, "run_times": {"this_property": ["Our DFT code, r²SCAN single point with density of states, 2 runs (8 atoms, 1,960-point k-mesh for the density of states, spin-polarised): 36 s (320 k-points) and 57 s (968 k-points) on 16 vCPUs (AMD EPYC)."]}}